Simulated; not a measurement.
{"formula": "K2Cd2TeO6", "space_group": "C2/m", "property": "spin–orbit splittings at the band edges", "method": {"name": "r²SCAN with spin–orbit coupling", "program": "dft", "known_error": "In our tests on 11 semiconductors with no atom heavier than tellurium, r²SCAN's split-off energies were typically 5% under the measured ones (in Carrier and Wei, arXiv:cond-mat/0403409), while its gaps are usually too narrow, and its spin splittings have had only one test against measurement (Sakano et al., arXiv:1205.3005)."}, "notes": ["The bands, and so the gap, were made self-consistent with spin–orbit coupling, with no atom moved.", "The crystal has an inversion, which with time reversal keeps every level twofold, so no band's spins are split.", "Coordinates of k are in the reciprocal axes of the conventional cell.", "The remaining notes are on the crystal's structure and ground state.", "The gap of an oxide of Zn, Cd, In or tetravalent Sn in r²SCAN is often half the real one."], "structure": {"cell": {"a": 5.785, "b": 9.704, "c": 6.517, "beta": 109.08}, "sites": [["K", "4g", 0, 0.1797, 0], ["Cd", "4h", 0, 0.3366, 0.5], ["Te", "2c", 0, 0, 0.5], ["O", "4i", 0.2142, 0, 0.3221], ["O", "8j", 0.2044, 0.1444, 0.6796]], "relaxed_in": "r²SCAN", "starting_structure": "a calculated one from the Alexandria database"}, "values": {"r²SCAN_gap_without_the_coupling_eV": 2.33, "r²SCAN_gap_with_the_coupling_eV": 2.33, "valence_top_at": "near k = (0.2, 1, −0.22)", "conduction_bottom_at": "Γ", "valence_spin_splitting_meV": 0, "valence_spin_splitting_coefficient_α_eV_Å": 0, "conduction_spin_splitting_meV": 0, "conduction_spin_splitting_coefficient_α_eV_Å": 0}, "ground_state": {"method": "r²SCAN", "program": "dft", "energy_above_hull_meV_per_atom": 0, "magnetic_order": "none"}, "notes_on_the_results": {"notes": ["Without the coupling, neither edge is a threefold level that lies clear of the other bands, so no split-off energy is given."]}, "run_times": {"this_property": ["r²SCAN+SOC single point with band energies (11 atoms, 63 k-points, with a search for the band edges over many further k-points): 30 s on 16 vCPUs (Intel Xeon)."]}}